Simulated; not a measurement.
{"formula": "CsCaInCl6", "space_group": "P312", "property": "orbital make-up of the electronic states", "method": {"name": "r²SCAN+rVV10, with Löwdin's projections of the states", "program": "our DFT code", "known_error": "In our tests on 61 crystals, our DFT code and VASP agreed within 0.05 eV on a centre and 1 point on a share nine times in ten, but another choice of orbitals often changes a share by 10 to 60% of itself, and typically moves a centre by 0.1 eV, or by 0.3 for an early metal's d and 0.7 for a metal's p."}, "notes": ["Our DFT code projects the states on free atoms' orbitals, made orthogonal by Löwdin's method, and our own script averages over energy, so counts and shares are approximate.", "A shell's centre is the mean energy of the middle 80% of its filled states, over all its element's atoms, and its marks are the means around their 10% and 90% points. Its count includes its share of the bonds, so a formally empty shell has one too.", "Energies are from the valence-band top, and states are counted down to −17 eV. A shell may have gaps between its marks, so its centre is a mean and needn't be a level. Weight in a distant band can pull a mark far out, and the centre too.", "The shares of the highest filled and the lowest empty state are means over any states that are degenerate with them. Those within 0.3 eV can differ, since a flatter band nearby can outweigh that state.", "The rest of the states lies in shells that aren't named, such as most elements' outer s, or in no orbital, as between the atoms. Most metals' empty p shells aren't projected on, so their neighbours' counts and shares take in part of that weight.", "The empty d shell of Ca is projected on for the shares, and not for the counts.", "The empty d shell of Cs isn't projected on, so the other atoms' shares take in part of that weight.", "The d shell of Ca is wide enough to take in part of the neighbours' states, so its weight in the filled states can be too high.", "These states are calculated without spin–orbit coupling, which would split Cs 5p and In 5p.", "The remaining notes are on the crystal's structure and ground state.", "The gap of a halide in r²SCAN+rVV10 is typically 25 to 35% too narrow, by our tests."], "structure": {"cell": {"a": 6.852, "c": 7.585}, "sites": [["Cs", "1a", 0, 0, 0], ["Ca", "1d", "1/3", "2/3", 0.5], ["In", "1f", "2/3", "1/3", 0.5], ["Cl", "6l", 0.3805, 0.0214, 0.6954]], "relaxed_in": "r²SCAN+rVV10", "starting_structure": "a calculated one from the Alexandria database"}, "values": {"filled_shells": {"Cs 5p": {"electrons_per_atom": 6.0, "centre_eV": -5.48, "lower_mark_eV": -5.5, "upper_mark_eV": -5.2}, "In 5s": {"electrons_per_atom": 0.8, "centre_eV": -5.48, "lower_mark_eV": -13.6, "upper_mark_eV": -4.0}, "In 5p": {"electrons_per_atom": 1.4, "centre_eV": null, "lower_mark_eV": null, "upper_mark_eV": -2.0}, "Cl 3p": {"electrons_per_atom": 5.6, "centre_eV": -0.81, "lower_mark_eV": -2.3, "upper_mark_eV": -0.1}}, "shares_within_0.3_eV_of_the_valence_band_top_percent": {"Cl 3p": 98, "Ca 3d": 1, "the rest": 1}, "shares_within_0.3_eV_of_the_conduction_band_bottom_percent": {"In 5s": 48, "Cl 3p": 28, "Ca 3d": 6, "the rest": 18}, "shares_of_the_highest_filled_state_percent": {"Cl 3p": 99, "Ca 3d": 1, "the rest": 1}, "shares_of_the_lowest_empty_state_percent": {"In 5s": 43, "Cl 3p": 23, "Ca 3d": 6, "the rest": 28}}, "ground_state": {"method": "r²SCAN+rVV10", "program": "our DFT code", "energy_above_hull_meV_per_atom": 41, "magnetic_order": "none"}, "notes_on_the_results": {"notes": ["Part of In 5p lies far down, among the s bands, which pull its lower mark down to −13.2 eV, and can pull its centre too, which comes out at −6.50 eV, so neither is given as a value.", "The highest energy at which Cs 5p holds most of the states is −5.42 eV, and the next band begins 1.30 eV above that."]}, "run_times": {"this_property": ["Our DFT code, r²SCAN+rVV10 single point with density of states, 2 runs (9 atoms, 100 k-points, 800-point k-mesh for the density of states): 27 to 36 s each on 16 vCPUs (Intel Xeon).", "Of these, the runs added for the analysis of the shells (methods run: r²SCAN+rVV10) used 9.6 vCPU-minutes.", "Of these, the runs added for the analysis of the band edges (methods run: r²SCAN+rVV10) used 7.2 vCPU-minutes.", "A calculation may also rest on runs that weren't added for it."]}}